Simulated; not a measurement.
{"formula": "Sr2ZnGe2O7", "space_group": "P-42_1m", "property": "surface energy and band edges", "of": {"face": "(1 0 1)", "termination": "O (out of GeO), with Sr at 0.38 Å, O at 1.23 Å, O at 1.34 Å, Ge (out of GeO) at 1.42 Å and O at 1.72 Å beneath it as cut"}, "method": {"name": "r²SCAN on a slab, with HSE06 for the band edges that are marked so", "program": "dft", "known_error": "In our tests on ten faces, ionisation energies were on average 0.4 eV off in HSE06 and 0.8 in r²SCAN, and up to 1.1 and 1.7 too low (MgO), and seven faces' affinities 0.3 and 0.4 eV off on average, and up to 0.9 and 1.2; the surface energy is untested."}, "notes": ["The band edges are the crystal's own, and leave out the face's states in the gap.", "The cut isn't flat, but goes round some atoms.", "The cut breaks 17.6 Sr–O (2.58 to 2.87 Å) and 2.5 Zn–O (1.95 Å) bonds per nm², for the two new faces together.", "The slab is bare and stoichiometric. A learned potential (PET-OMat) chose its cut and starting positions, from which r²SCAN relaxed it, with its middle held. A reconstruction may have been missed.", "The remaining notes are on the crystal's structure and ground state.", "The gap in r²SCAN is typically 20 to 30% too narrow, by our tests."], "values": {"surface_energy_J_per_m2": 0.9, "ionisation_energy_eV": 6.23, "electron_affinity_eV": 2.45, "ionisation_energy_hse06_eV": 7.16, "electron_affinity_hse06_eV": 2.13, "gap_at_face_eV": 3.32, "filled_surface_states_above_valence_top_eV": 0.45, "tensile_surface_stress_averaged_over_directions_N_per_m": 0.3, "outer_atoms_move_out_from_slab_middle_A": {"O": 0.0}}, "structure": {"cell": {"a": 8.153, "c": 5.33}, "sites": [["Sr", "4e", 0.1651, 0.6651, 0.4932], ["Zn", "2a", 0, 0, 0], ["Ge", "4e", 0.3569, 0.8569, 0.0474], ["O", "2c", 0, 0.5, 0.8199], ["O", "4e", 0.3616, 0.8616, 0.7245], ["O", "8f", 0.082, 0.1787, 0.7931]], "relaxed_in": "r²SCAN", "starting_structure": "a measured one from the Crystallography Open Database", "slab": {"atoms": 120, "thickness_A": 22.3, "surface_cell": {"a": 8.15, "b": 9.74, "gamma": 90.0}}}, "ground_state": {"method": "r²SCAN", "program": "dft", "energy_above_hull_meV_per_atom": 0, "magnetic_order": "none"}, "run_times": {"this_property": ["The learned potential PET-OMat, first guess at the structure, which DFT may not use (24 atoms): 9 s on 4 vCPUs (AMD EPYC).", "The learned potential PET-OMat, screening and relaxations of candidate slabs, 3 runs (at most 128 atoms): from 3.0 min (1 face) to 16 min (12 faces) on 16 vCPUs (AMD EPYC), summing to 23 min.", "r²SCAN relaxation in a fixed cell, 2 runs (cell with vacuum, 7 steps): 1.7 min (72 atoms, 4 k-points) and 1.9 min (48 atoms, 8 k-points) on 4 vCPUs.", "r²SCAN single point, 4 runs: from 16 s (24 atoms, 40 k-points) to 3.5 min (72 atoms, 9 k-points, cell with vacuum) on 4 vCPUs, summing to 6.5 min.", "r²SCAN relaxation in a fixed cell, 6 runs (cell with vacuum): from 44 s (48 atoms, 8 k-points, 8 steps) to 2.4 min (144 atoms, 4 k-points, 8 steps) on 16 vCPUs (AMD EPYC), summing to 7.9 min.", "r²SCAN single point, 10 runs (cell with vacuum): from 19 s (48 atoms, 6 k-points) to 95 s (144 atoms, 6 k-points) on 16 vCPUs (AMD EPYC), summing to 7.5 min.", "r²SCAN single point, 3 runs: from 17 s (24 atoms, 36 k-points) to 37 s (48 atoms, 6 k-points, cell with vacuum) on 4 vCPUs (AMD EPYC), summing to 81 s.", "r²SCAN single point with band energies, 4 runs (cell with vacuum): from 87 s (72 atoms, 8 k-points, bands at 18 k-points) to 4.3 min (144 atoms, 6 k-points, bands at 14 k-points) on 16 vCPUs (AMD EPYC), summing to 11 min.", "r²SCAN single point with band energies, 2 runs (24 atoms, bands at 1 k-point): 14 s (16 k-points) and 16 s (36 k-points) on 4 vCPUs (AMD EPYC).", "HSE06 single point (24 atoms, 16 k-points): 33 s on 16 vCPUs (AMD EPYC).", "HSE06 single point, 4 runs (cell with vacuum): from 83 s (48 atoms, 6 k-points) to 3.6 min (96 atoms, 4 k-points) on 16 vCPUs (AMD EPYC), summing to 9.2 min.", "Together these used 17 vCPU-hours.", "These runs were for 4 cuts of its faces together."]}}